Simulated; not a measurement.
{"formula": "TaNb3Ga2", "space_group": "Cmmm", "property": "relaxed structure and formation energy", "method": {"name": "r²SCAN", "program": "dft", "known_error": "On alloys and other crystals with few anions or none in our tests, it missed measured formation enthalpies by 0.05 eV per atom and volumes by 1.5% on average. Its competing phases and elements may have used any of our builds. Put on one zero, their energies agreed within 0.13 meV per atom in nine of ten, but about one magnetic run in fifty ended in another state."}, "notes": ["A learned potential took the relaxation's first steps, and DFT finished it. No distortion of lower symmetry was looked for, except any that an order of spins or orbitals brings, so the crystal may be unstable against one.", "The values with spin–orbit coupling rest on a further run, with no atom moved. All the others leave it out.", "The hull is built from a list of measured and predicted phases of these elements, in the same method. Most of those were relaxed by a learned potential and then loosely by DFT, which in a few left the potential's cell as it was.", "In our tests the cohesive energies of 22 transition metals missed by 0.4 eV per atom on average, and a compound carries its elements' errors in proportion.", "The states at the Fermi level are averaged over about 0.1 eV.", "A label such as Nb1 counts that element's sites, in the structure's order.", "The formation energy is relative to bcc Ta, bcc Nb and α-Ga.", "Our list of phases has no other structure of this formula, so none was compared."], "structure": {"cell": {"a": 4.262, "b": 13.089, "c": 3.637}, "sites": [["Ta", "2a", 0, 0, 0], ["Nb", "2c", 0.5, 0, 0.5], ["Nb", "4j", 0, 0.1746, 0.5], ["Ga", "4i", 0, 0.3424, 0]], "relaxed_in": "r²SCAN", "before_relaxation": {"source": "a calculated one from the Alexandria database", "space_group": "Cmmm", "cell": {"a": 4.344, "b": 13.137, "c": 3.618}, "sites": [["Ta", "2a", 0, 0, 0], ["Nb", "2c", 0.5, 0, 0.5], ["Nb", "4j", 0, 0.1748, 0.5], ["Ga", "4i", 0, 0.3422, 0]]}}, "values": {"formation_energy_eV_per_atom": -0.281, "energy_above_hull_meV_per_atom": 95, "cohesive_energy_eV_per_atom": 5.77, "band_gap_eV": 0.0, "states_at_fermi_level_per_eV_per_atom": 0.52, "unenhanced_sommerfeld_coefficient_mJ_per_K2_per_mol_of_atoms": 1.23, "density_g_per_cm3": 9.81, "volume_Å3_per_atom": 16.91, "magnetic_order": "none", "formation_energy_with_spin_orbit_eV_per_atom": -0.282, "band_gap_with_spin_orbit_eV": 0.0, "states_at_fermi_level_with_spin_orbit_per_eV_per_atom": 0.53, "dimensions_of_bonding": 3, "is_polar": false, "nearest_neighbours_Å": {"Nb–Ga": 2.75, "Ta–Nb": 2.8}, "neighbours": {"Ta": "8 Nb (4 at 2.80 and 4 at 2.92 Å), 4 Ga at 2.97 Å and 2 Ta at 3.64 Å", "Nb1": "4 Ga at 2.75 Å, 4 Ta at 2.80 Å and 4 Nb at 3.12 Å [cuboctahedron]", "Nb2": "6 Ga (4 at 2.81 and 2 at 2.85 Å), 4 Nb (2 at 2.90 and 2 at 3.12 Å) and 2 Ta at 2.92 Å [cuboctahedron]", "Ga": "8 Nb (2 at 2.75, 4 at 2.81 and 2 at 2.85 Å), 2 Ta at 2.97 Å and 2 Ga at 3.22 Å"}, "lowest_mixture_of_other_formulas": [{"formula": "Nb3Ga2", "space_group": "P4/mbm", "share_of_atoms": 0.833, "formation_energy_eV_per_atom": -0.449, "structure_is_from": "the Materials Project"}, {"formula": "Ta", "space_group": "P-42_1m", "share_of_atoms": 0.167, "formation_energy_eV_per_atom": -0.01, "lies_below_the_elements_reference": true, "structure_is_from": "the Materials Project"}], "energy_above_that_mixture_meV_per_atom": 95}, "notes_on_the_results": {"notes": ["No lower state came from starting with parallel or opposed spins."]}, "run_times": {"relaxation_and_ground_state": ["The learned potential PET-MAD, first guess at the structure, which DFT may not use (6 atoms): 11 s on 4 vCPUs (Intel Xeon).", "r²SCAN single point, 14 runs: from 4 s (6 atoms, 336 k-points, light settings) to 31 s (12 atoms, 162 k-points, spin-polarised, light settings) on 4 vCPUs (AMD EPYC), summing to 3.2 min.", "r²SCAN relaxation (6 atoms, 336 k-points, 8 steps): 13 s on 4 vCPUs (AMD EPYC).", "r²SCAN single point with band energies (6 atoms, 432 k-points, bands at 358 k-points): 8 s on 16 vCPUs (Intel Xeon).", "r²SCAN single point with density of states (6 atoms, 192 k-points, 1,536-point k-mesh for the density of states): 7 s on 4 vCPUs (AMD EPYC).", "r²SCAN+SOC single point with density of states (6 atoms, 192 k-points, 1,536-point k-mesh for the density of states): 18 s on 16 vCPUs (AMD EPYC).", "Together these used 22 vCPU-minutes."]}}